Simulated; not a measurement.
{"material": "amorphous SiO₂/largely crystalline HfO₂ with an oxide layer of 50% Ba and 50% Y", "family": "dipole layers between amorphous silica and largely crystalline hafnia", "design": {"dopant": "Y", "codopant": "Ba", "share": 50}, "added_cations_1e14_per_cm2": {"Ba": 3.63, "Y": 3.63}, "method": "Learned potentials made this structure. NEP89 quenched the two films, and PET-MAD relaxed them, and then, with every mass set to 25 u, melted the middle of the stack at 5000 K, held it at 3200 K for 4.5 ps, cooled it to 1400 K in 9 ps and then to 100 K, and relaxed it. r²SCAN at 500 eV (PAW, Γ point, dipole correction) then relaxed it for up to 12 steps, towards 0.12 eV/Å. Atoms tagged 0 stayed where the potentials put them, and those tagged 2 moved as one body. The undoped stacks' and crystalline oxides' values were calculated beforehand in the DFT code, with the same PAW files. A threshold shift is the vacuum step of a blank, which is the same stack with a layer of HfO₂, less this stack's.", "check_against_measurements": "This method missed its check: for six elements, differences between mean shifts were 0.32 V off, where 0.25 was allowed and predicting no change gives 0.44. That supports a large change's direction, and not its size. The other quantities are unchecked. No measured shift was compared for Ba. Measured with Y alone, in other stacks: −0.14 V for 0.1 nm of its oxide, and −0.22 V for 0.7 nm (Zheng et al., IEEE Transactions on Electron Devices, 2022).", "limits": "There is no silicon channel, gate metal or fixed charge, and the layer was put at the interface by hand. The potentials have no explicit long-range electrostatics. PET-MAD's energies favour large dipoles more than r²SCAN's do, so it probably exaggerates differences between layers. The slab's free faces can set its gap. The melt's height is fixed by an assumed volume for each oxide, which the added thickness mostly repeats.", "note": "This is one small glass. Its step scatters from glass to glass by 0.6 to 1.2 V, depending on the layer, so only the mean of many is a prediction. A state's shares are as the DFT code divides it among the atoms, and another division would give other shares.", "zero_of_the_shifts": "The blank only adds HfO₂ to HfO₂, which should shift nothing, yet its vacuum step lies 0.26 ± 0.05 V from that of the stack with no layer, for an unknown cause. So the zero of these shifts is unsure by about that much, and those from the blank were mostly more negative than the measured ones.", "threshold_shift_of_all_cells_V": {"mean": -1.091, "standard_error": 0.063, "cells": 128, "mean_from_the_stack_with_no_layer": -0.827}, "r2SCAN": {"vacuum_step_hafnia_less_silica_eV": -0.283, "slab_gap_eV": 3.374, "highest_filled_state_shares": {"O": 0.94, "Si": 0.0, "Hf": 0.04, "Ba": 0.02, "Y": 0.01}, "lowest_empty_state_shares": {"O": 0.48, "Si": 0.03, "Hf": 0.02, "Ba": 0.45, "Y": 0.03}, "threshold_shift_V": -1.377, "largest_force_left_eV_per_angstrom": 0.147, "dopants": {"Ba": {"effective_coordination_number": 4.21, "oxygen_bond_angstrom": 2.639, "share_of_its_oxygens_on_Si": 0.63, "share_of_its_oxygens_on_Hf": 0.37}, "Y": {"effective_coordination_number": 4.9, "oxygen_bond_angstrom": 2.238, "share_of_its_oxygens_on_Si": 0.5, "share_of_its_oxygens_on_Hf": 0.5}}, "Si_O_Si_bridges": 44, "oxygens_on_one_Si": 9, "O_O_bonds": 0}, "structure_from_the_learned_potentials": {"cell_angstrom": [10.5, 10.5, 29.0], "elements": "O O O O O O Si O O O O Si O Si O O O O O O Si Si O O O Si O O Si Si O O Si O O O Si Si O O O Si O Si O Si O O O O O Si Si Si O O Si Si O Si O Si O Si O O O Si O O O Si O Hf Hf O O Hf O Hf Hf O O Hf O O Hf O O O O O Hf Hf Hf O O O O O O Hf O Hf O O O Hf O Hf O Hf Hf Hf O O Hf O O O O O O Hf O O O O O O O O Hf O O O Hf Hf O O Hf Hf O O O Ba Y O Ba O O O Y O O Ba Y Ba O Y O O", "tags": "011100101001001010101011100101000010110010110100011001110010010011011101122211221122222221111111222122221222111221111121211112221121122121222111111111111111111111", "positions_angstrom": [[5.513, 0.102, 5.326], [9.527, 0.83, 9.632], [0.061, 6.774, 11.703], [6.198, 6.922, 10.16], [1.048, 9.253, 6.09], [4.401, 6.578, 8.214], [4.35, 3.198, 9.455], [0.268, 1.223, 5.285], [5.373, 0.311, 12.314], [9.171, 1.807, 7.271], [7.974, 6.078, 5.157], [5.301, 3.934, 12.028], [6.774, 4.021, 6.135], [9.333, 6.546, 7.899], [6.485, 2.791, 11.66], [2.059, 8.61, 8.403], [9.281, 9.041, 10.83], [5.366, 3.629, 8.217], [9.223, 6.584, 9.526], [2.837, 3.448, 8.777], [5.164, 7.654, 9.151], [8.251, 4.642, 5.936], [4.539, 4.338, 10.621], [8.042, 7.019, 11.919], [4.418, 3.554, 13.266], [6.03, 10.327, 8.34], [4.247, 4.987, 6.172], [6.507, 0.194, 9.804], [10.263, 1.562, 8.424], [2.45, 8.313, 9.917], [8.074, 7.434, 7.344], [4.642, 2.486, 5.918], [9.298, 1.867, 5.651], [9.106, 3.44, 5.214], [10.42, 0.599, 12.128], [2.879, 0.58, 5.825], [6.151, 1.116, 11.186], [1.448, 6.016, 11.318], [4.71, 0.629, 7.8], [7.489, 8.835, 5.23], [2.394, 0.618, 13.14], [4.408, 0.924, 6.21], [2.095, 6.735, 10.043], [1.292, 1.503, 12.368], [7.22, 0.104, 7.287], [2.368, 6.8, 14.108], [5.75, 8.758, 8.103], [9.016, 5.047, 7.325], [2.831, 7.26, 6.269], [1.786, 2.0, 10.841], [1.936, 9.243, 11.059], [1.318, 0.357, 6.206], [1.547, 7.996, 6.996], [1.58, 3.26, 9.861], [1.024, 6.105, 14.69], [1.139, 4.526, 10.773], [7.268, 7.373, 5.91], [4.265, 6.544, 6.592], [7.87, 0.784, 11.683], [5.257, 3.793, 6.604], [1.049, 0.831, 7.742], [6.401, 6.841, 11.815], [5.643, 7.14, 5.95], [7.098, 10.354, 5.675], [4.777, 1.843, 10.186], [4.1, 8.427, 10.112], [0.276, 7.023, 7.278], [9.243, 0.171, 11.108], [2.432, 6.041, 12.584], [0.2, 3.035, 8.981], [8.124, 0.929, 5.013], [9.289, 7.447, 10.986], [5.761, 2.025, 19.972], [0.444, 1.911, 23.556], [0.445, 7.166, 23.554], [5.697, 3.064, 23.978], [7.361, 10.142, 18.145], [5.68, 3.492, 18.434], [9.198, 8.316, 23.979], [9.195, 9.751, 22.451], [0.408, 1.012, 19.794], [0.315, 2.498, 18.25], [2.189, 8.314, 23.981], [7.444, 7.167, 23.56], [7.444, 0.662, 21.97], [3.944, 0.662, 21.968], [2.194, 4.5, 22.458], [5.695, 8.315, 23.987], [9.195, 5.873, 23.928], [9.263, 5.003, 20.152], [7.497, 2.402, 17.999], [2.245, 4.7, 20.356], [5.731, 8.698, 18.602], [2.231, 8.693, 18.642], [7.451, 0.937, 19.764], [9.178, 10.024, 20.233], [7.448, 3.388, 22.163], [3.944, 5.913, 21.973], [0.448, 5.905, 21.975], [3.92, 9.934, 18.342], [0.446, 3.379, 22.166], [3.944, 7.164, 23.559], [5.692, 0.624, 23.925], [2.193, 9.749, 22.449], [3.948, 7.43, 18.303], [0.444, 8.629, 22.156], [2.197, 5.872, 23.929], [5.696, 4.504, 22.454], [4.053, 2.237, 18.174], [3.96, 0.903, 19.772], [7.727, 7.725, 18.911], [5.694, 9.752, 22.455], [9.198, 4.502, 22.457], [7.286, 6.099, 19.931], [5.602, 7.256, 20.091], [5.701, 4.208, 16.452], [2.239, 3.358, 18.181], [5.735, 10.002, 20.284], [2.192, 3.061, 23.986], [0.993, 5.109, 18.118], [3.945, 3.387, 22.168], [7.297, 4.892, 18.433], [5.609, 4.718, 20.307], [3.898, 6.07, 19.889], [3.92, 4.82, 18.278], [9.193, 0.621, 23.923], [3.945, 8.635, 22.17], [0.444, 0.655, 21.971], [9.268, 4.551, 16.62], [0.494, 10.179, 18.23], [7.443, 5.914, 21.975], [2.16, 10.032, 20.318], [9.165, 9.026, 18.302], [9.195, 3.063, 23.983], [5.693, 5.873, 23.927], [5.941, 7.965, 16.66], [7.445, 1.918, 23.552], [0.652, 5.974, 19.89], [7.444, 8.636, 22.168], [2.193, 0.619, 23.922], [3.943, 1.914, 23.554], [9.086, 3.637, 18.404], [9.253, 8.432, 16.364], [2.216, 7.275, 20.115], [2.205, 2.006, 19.834], [7.197, 8.984, 14.888], [3.692, 9.473, 12.384], [3.541, 5.951, 14.844], [1.531, 10.374, 15.617], [6.306, 5.244, 12.235], [10.452, 7.514, 18.804], [9.112, 2.097, 20.027], [0.082, 6.542, 16.597], [1.726, 8.132, 16.807], [0.952, 2.79, 13.266], [8.066, 3.953, 9.933], [2.497, 3.886, 14.348], [7.541, 3.541, 15.141], [5.595, 7.856, 12.709], [4.687, 6.15, 16.603], [2.625, 8.371, 13.998], [2.266, 3.022, 16.235]]}, "structure_after_r2SCAN": {"cell_angstrom": [10.5, 10.5, 29.0], "elements": "O O O O O O Si O O O O Si O Si O O O O O O Si Si O O O Si O O Si Si O O Si O O O Si Si O O O Si O Si O Si O O O O O Si Si Si O O Si Si O Si O Si O Si O O O Si O O O Si O Hf Hf O O Hf O Hf Hf O O Hf O O Hf O O O O O Hf Hf Hf O O O O O O Hf O Hf O O O Hf O Hf O Hf Hf Hf O O Hf O O O O O O Hf O O O O O O O O Hf O O O Hf Hf O O Hf Hf O O O Ba Y O Ba O O O Y O O Ba Y Ba O Y O O", "tags": "011100101001001010101011100101000010110010110100011001110010010011011101122211221122222221111111222122221222111221111121211112221121122121222111111111111111111111", "positions_angstrom": [[5.513, 0.102, 5.326], [9.614, 0.675, 9.584], [0.043, 6.684, 11.69], [6.182, 6.946, 10.179], [1.048, 9.253, 6.09], [4.401, 6.578, 8.214], [4.383, 3.254, 9.446], [0.268, 1.223, 5.285], [5.433, 0.394, 12.338], [9.171, 1.807, 7.271], [7.974, 6.078, 5.157], [5.275, 3.959, 12.01], [6.774, 4.021, 6.135], [9.333, 6.546, 7.899], [6.504, 2.858, 11.695], [2.059, 8.61, 8.403], [9.192, 8.998, 10.959], [5.366, 3.629, 8.217], [9.272, 6.657, 9.514], [2.837, 3.448, 8.777], [5.164, 7.654, 9.149], [8.251, 4.642, 5.936], [4.49, 4.378, 10.628], [8.051, 6.866, 11.912], [4.361, 3.473, 13.196], [6.03, 10.327, 8.34], [4.247, 4.987, 6.172], [6.47, 0.186, 9.826], [10.263, 1.562, 8.424], [2.459, 8.339, 9.911], [8.074, 7.434, 7.344], [4.642, 2.486, 5.918], [9.298, 1.867, 5.651], [9.106, 3.44, 5.214], [10.399, 0.558, 12.108], [2.879, 0.58, 5.825], [6.146, 1.216, 11.15], [1.471, 6.02, 11.252], [4.71, 0.629, 7.8], [7.489, 8.835, 5.23], [2.345, 0.728, 13.154], [4.408, 0.924, 6.21], [2.08, 6.763, 9.994], [1.243, 1.5, 12.294], [7.22, 0.104, 7.287], [2.288, 6.754, 14.009], [5.75, 8.758, 8.103], [9.016, 5.047, 7.325], [2.831, 7.26, 6.269], [1.802, 1.963, 10.801], [1.948, 9.261, 11.068], [1.318, 0.357, 6.206], [1.547, 7.996, 6.996], [1.607, 3.232, 9.823], [0.892, 6.067, 14.462], [1.168, 4.51, 10.741], [7.268, 7.373, 5.91], [4.265, 6.544, 6.592], [7.932, 0.924, 11.6], [5.257, 3.793, 6.604], [1.049, 0.831, 7.742], [6.386, 6.829, 11.81], [5.643, 7.14, 5.95], [7.098, 10.354, 5.675], [4.785, 1.897, 10.211], [4.099, 8.449, 10.105], [0.276, 7.023, 7.278], [9.232, 0.132, 11.059], [2.47, 6.024, 12.49], [0.183, 3.0, 9.052], [8.124, 0.929, 5.013], [9.266, 7.394, 10.979], [5.641, 1.928, 19.731], [0.313, 1.812, 23.281], [0.314, 7.066, 23.279], [5.566, 2.965, 23.703], [7.245, 10.07, 17.839], [5.528, 3.399, 18.249], [9.068, 8.216, 23.704], [9.065, 9.651, 22.176], [0.274, 0.893, 19.526], [0.179, 2.344, 17.979], [2.059, 8.214, 23.706], [7.313, 7.068, 23.284], [7.313, 0.562, 21.695], [3.813, 0.562, 21.693], [2.064, 4.4, 22.183], [5.564, 8.216, 23.712], [9.064, 5.774, 23.653], [9.101, 4.893, 19.887], [7.362, 2.321, 17.73], [2.1, 4.614, 20.056], [5.621, 8.602, 18.358], [2.157, 8.616, 18.344], [7.328, 0.85, 19.498], [9.052, 9.928, 19.938], [7.317, 3.288, 21.888], [3.814, 5.813, 21.698], [0.317, 5.805, 21.7], [3.812, 9.865, 18.052], [0.315, 3.279, 21.89], [3.813, 7.064, 23.284], [5.561, 0.524, 23.65], [2.063, 9.649, 22.174], [3.866, 7.357, 18.035], [0.314, 8.529, 21.881], [2.067, 5.772, 23.654], [5.565, 4.405, 22.178], [3.897, 2.165, 17.977], [3.824, 0.798, 19.522], [7.569, 7.655, 18.654], [5.563, 9.653, 22.18], [9.068, 4.403, 22.182], [7.158, 6.0, 19.657], [5.476, 7.161, 19.843], [5.484, 3.994, 16.233], [2.088, 3.275, 18.008], [5.614, 9.912, 20.004], [2.062, 2.961, 23.711], [0.677, 4.928, 17.893], [3.814, 3.287, 21.893], [7.136, 4.836, 18.119], [5.486, 4.63, 20.038], [3.763, 6.002, 19.631], [3.779, 4.746, 18.038], [9.063, 0.522, 23.648], [3.815, 8.536, 21.895], [0.313, 0.555, 21.696], [9.064, 4.362, 16.279], [0.39, 10.03, 17.965], [7.313, 5.814, 21.7], [2.051, 9.924, 20.031], [9.027, 8.929, 18.048], [9.064, 2.964, 23.708], [5.562, 5.774, 23.652], [5.863, 7.876, 16.412], [7.314, 1.818, 23.277], [0.484, 5.891, 19.636], [7.313, 8.536, 21.893], [2.062, 0.519, 23.646], [3.813, 1.814, 23.279], [9.002, 3.557, 18.13], [9.193, 8.434, 16.063], [2.058, 7.185, 19.778], [2.052, 1.904, 19.617], [7.046, 9.019, 14.723], [3.715, 9.559, 12.373], [3.397, 5.859, 14.77], [1.025, 10.002, 15.315], [6.183, 5.295, 12.363], [10.189, 7.339, 18.518], [8.979, 2.01, 19.752], [-0.133, 6.378, 16.354], [1.565, 7.916, 16.58], [0.709, 2.862, 13.005], [9.082, 3.747, 11.575], [2.452, 3.807, 14.21], [7.22, 3.047, 15.122], [5.65, 7.937, 12.671], [4.695, 6.024, 16.4], [2.594, 8.32, 13.866], [2.112, 3.021, 16.055]]}, "run_times": ["melt and quench of 2 cells with the learned potential PET-MAD, 64 runs (162 atoms): 2,029 to 4,530 s each on 4 vCPUs (AMD EPYC, Intel Xeon).", "r²SCAN relaxation, 128 runs (162 atoms): 105 to 1,453 s each on 16 vCPUs (AMD EPYC, Intel Xeon).", "HSE06 single point, 4 runs (162 atoms): 361 to 460 s each on 16 vCPUs (AMD EPYC)."]}